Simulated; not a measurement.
{"formula": "HgHfGeO5", "space_group": "C2/c", "property": "spin–orbit splittings at the band edges", "method": {"name": "r²SCAN with spin–orbit coupling", "program": "dft", "known_error": "In our tests on 11 semiconductors with no atom heavier than tellurium, r²SCAN's split-off energies were typically 5% under the measured ones (in Carrier and Wei, arXiv:cond-mat/0403409), while its gaps are usually too narrow, and its spin splittings have had only one test against measurement (Sakano et al., arXiv:1205.3005)."}, "notes": ["The bands, and so the gap, were made self-consistent with spin–orbit coupling, with no atom moved.", "The crystal has an inversion, which with time reversal keeps every level twofold, so no band's spins are split.", "Coordinates of k are in the reciprocal axes of the conventional cell.", "The remaining notes are on the crystal's structure and ground state.", "The gap in r²SCAN is typically 20 to 30% too narrow, by our tests."], "structure": {"cell": {"a": 7.437, "b": 8.835, "c": 7.809, "beta": 117.03}, "sites": [["Hg", "4e", 0, 0.3201, 0.25], ["Hf", "4a", 0, 0, 0], ["Ge", "4e", 0, 0.6674, 0.25], ["O", "4e", 0, 0.0812, 0.25], ["O", "8f", 0.0623, 0.2193, 0.603], ["O", "8f", 0.1886, 0.4646, 0.8852]], "relaxed_in": "r²SCAN", "starting_structure": "a calculated one from the Alexandria database"}, "values": {"r²SCAN_gap_without_the_coupling_eV": 2.42, "r²SCAN_gap_with_the_coupling_eV": 2.4, "valence_top_at": "near k = (0.44, 0.33, −0.56)", "conduction_bottom_at": "Γ", "valence_spin_splitting_meV": 0, "valence_spin_splitting_coefficient_α_eV_Å": 0, "conduction_spin_splitting_meV": 0, "conduction_spin_splitting_coefficient_α_eV_Å": 0}, "ground_state": {"method": "r²SCAN", "program": "dft", "energy_above_hull_meV_per_atom": 48, "magnetic_order": "none"}, "notes_on_the_results": {"notes": ["Without the coupling, neither edge is a threefold level that lies clear of the other bands, so no split-off energy is given."]}, "run_times": {"this_property": ["r²SCAN+SOC single point with band energies (16 atoms, 36 k-points, with a search for the band edges over many further k-points): 19 s on 16 vCPUs (Intel Xeon)."]}}